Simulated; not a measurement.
{"formula": "Y3Si5ON9", "space_group": "Pbcm", "property": "Bader charges", "method": {"name": "r²SCAN, with Bader's analysis of the density", "program": "our DFT code", "known_error": "In our tests on over 100 crystals, our DFT code's and VASP's mean charges of an element differed by 0.01 e in the median, and by about 0.3 e at most, in perchlorates, where our DFT code's match a calculation with all the electrons."}, "notes": ["Sites are numbered by element in the order of the structure's list, and are given only where an element's atoms differ by 0.05 e or more.", "A Bader charge is not an oxidation state: in a salt it's usually smaller, and in an alloy it also counts how the atoms share the space.", "Our own script averages the atoms' charges, and gives any maximum of the density on a bond between two like atoms of a non-metal or metalloid to those atoms.", "The remaining notes are on the crystal's structure and ground state.", "The gap in r²SCAN is typically 20 to 30% too narrow, by our tests."], "values": {"mean_charges_e": {"Y": 2.16, "Si": 3.19, "O": -1.62, "N": -2.31}, "charges_of_unlike_sites_e": {"N1": -2.31, "N2": -2.4, "N3": -2.32, "N4": -2.29, "N5": -2.3, "N6": -2.3}, "mean_basin_volumes_Å3": {"Y": 13.0, "Si": 3.1, "O": 14.9, "N": 16.1}}, "structure": {"cell": {"a": 4.974, "b": 16.15, "c": 10.664}, "sites": [["Y", "4d", 0.2961, 0.204, 0.25], ["Y", "8e", 0.3375, 0.0999, 0.5713], ["Si", "4c", 0.8176, 0.25, 0], ["Si", "4d", 0.2511, 0.83, 0.25], ["Si", "4d", 0.3901, 0.027, 0.25], ["Si", "8e", 0.1042, 0.5762, 0.1037], ["O", "4d", 0.0818, 0.3329, 0.25], ["N", "4a", 0, 0, 0], ["N", "4d", 0.0588, 0.0629, 0.25], ["N", "4d", 0.404, 0.9242, 0.25], ["N", "8e", 0.0231, 0.1706, 0.056], ["N", "8e", 0.3895, 0.7176, 0.621], ["N", "8e", 0.4471, 0.5676, 0.1203]], "relaxed_in": "r²SCAN", "starting_structure": "a measured one from the Crystallography Open Database"}, "ground_state": {"method": "r²SCAN", "program": "our DFT code", "energy_above_hull_meV_per_atom": 0, "magnetic_order": "none"}, "run_times": {"this_property": ["Our DFT code, r²SCAN single point with Bader charges (72 atoms, 48 k-points): 48 s on 16 vCPUs (AMD EPYC)."]}}